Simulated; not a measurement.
{"formula": "NaCdVO4", "space_group": "Cmcm", "property": "relaxed structure and formation energy", "method": {"name": "r²SCAN", "program": "dft", "known_error": "On oxides and halides in our tests, it missed measured formation enthalpies by 0.07 eV per atom and volumes by 1% on average. Its competing phases and elements may have used one too. Put on one zero, their energies agreed within 0.13 meV per atom in nine of ten, but about one magnetic run in fifty ended in another state."}, "notes": ["A learned potential took the relaxation's first steps, and DFT finished it. No distortion of lower symmetry was looked for, except any that an order of spins or orbitals brings, so the crystal may be unstable against one.", "The hull is built from a list of measured and predicted phases of these elements, in the same method. Most of those were relaxed by a learned potential and then loosely by DFT, which in a few left the potential's cell as it was.", "In our tests the cohesive energies of 22 transition metals missed by 0.4 eV per atom on average, and a compound carries its elements' errors in proportion.", "A label such as O1 counts that element's sites, in the structure's order.", "The formation energy is relative to bcc Na, hcp Cd, bcc V and O₂ molecules.", "The relaxed crystal is itself among the listed phases, one from the Materials Project.", "In a chromate or an alkali metal's vanadate, the gap in r²SCAN can be too wide, as four were by 15 to 23% in our tests."], "caution": "Some of these results are doubtful; see the notes after them.", "values": {"formation_energy_eV_per_atom": -2.198, "energy_above_hull_meV_per_atom": 0, "cohesive_energy_eV_per_atom": 4.8, "band_gap_eV": 3.56, "gap_is_direct": true, "least_direct_gap_eV": 3.56, "density_g_per_cm3": 4.44, "volume_Å3_per_atom": 13.36, "magnetic_order": "none", "dimensions_of_bonding": 3, "is_polar": false, "nearest_neighbours_Å": {"V–O": 1.68, "Cd–O": 2.25, "Na–O": 2.26}, "neighbours": {"Na": "6 O (2 at 2.26, 2 at 2.45 and 2 at 2.97 Å) [4 more O at 3.26 Å]", "Cd": "6 O (2 at 2.25 and 4 at 2.34 Å) [CdO₆ octahedron, angles 80 to 100°]", "V": "4 O (2 at 1.68 and 2 at 1.74 Å) [VO₄ tetrahedron]", "O1": "1 V at 1.68 Å, 1 Cd at 2.25 Å and 1 Na at 2.26 Å", "O2": "1 V at 1.74 Å, 2 Cd at 2.34 Å and 2 Na at 2.45 and 2.97 Å"}, "shortest_distances_of_other_pairs_Å": {"Na–V": 3.03, "Na–Cd": 3.39, "Cd–Cd": 3.52, "Cd–V": 3.65}, "lowest_mixture_of_other_formulas": [{"formula": "NaCd4V3O12", "space_group": "I-42d", "share_of_atoms": 0.571, "formation_energy_eV_per_atom": -2.09, "structure_is_by_analogy": true}, {"formula": "Na4V2O7", "space_group": "C2/c", "share_of_atoms": 0.371, "formation_energy_eV_per_atom": -2.414, "structure_is_from": "the Materials Project"}, {"formula": "CdO", "space_group": "Fm-3m", "share_of_atoms": 0.057, "formation_energy_eV_per_atom": -1.257, "structure_is_from": "the Materials Project"}], "energy_above_that_mixture_meV_per_atom": -35}, "measured": ["Measured: volume 13.19 Å³/atom (diffraction)."], "structure": {"cell": {"a": 5.828, "b": 9.129, "c": 7.034}, "sites": [["Na", "4c", 0, 0.3174, 0.25], ["Cd", "4a", 0, 0, 0], ["V", "4c", 0, 0.6498, 0.25], ["O", "8f", 0, 0.2423, 0.5562], ["O", "8g", 0.242, 0.5373, 0.25]], "relaxed_in": "r²SCAN", "before_relaxation": {"source": "a calculated one from the Materials Project", "space_group": "Cmcm", "cell": {"a": 5.825, "b": 9.145, "c": 7.034}, "sites": [["Na", "4c", 0, 0.3182, 0.25], ["Cd", "4a", 0, 0, 0], ["V", "4c", 0, 0.6495, 0.25], ["O", "8f", 0, 0.2426, 0.5548], ["O", "8g", 0.2423, 0.5362, 0.25]]}}, "notes_on_the_results": {"notes": ["Through its 6 O, Na shares faces with 2 Cd, an edge with 1 V, and corners with 4 Na (Na–O–Na 175°), 4 Cd and 4 V. Through its 6 O, Cd shares faces with 2 Na, edges with 2 Cd, and corners with 4 Na and 6 V. Through its 4 O, V shares an edge with 1 Na, and corners with 4 Na and 6 Cd.", "Learned potentials relaxed some other structures of this formula and put them higher, and DFT didn't calculate them, so one may still be lower.", "No moments survive from a start with parallel spins.", "The band gap is direct, at the zone-boundary point k = (0, 1, 0). Here k is in the reciprocal axes of the conventional cell."]}, "run_times": {"relaxation_and_ground_state": ["r²SCAN single point, 2 runs (14 atoms): 14 s (48 k-points, spin-polarised) and 16 s (192 k-points) on 4 vCPUs (Intel Xeon).", "r²SCAN relaxation (14 atoms, 48 k-points, 6 steps): 17 s on 4 vCPUs (Intel Xeon).", "r²SCAN single point with band energies, 2 runs (14 atoms, 48 k-points): 13 s (bands at 4 k-points) and 31 s (bands at 77 k-points) on 4 vCPUs (Intel Xeon).", "Together these used 6.1 vCPU-minutes."]}}